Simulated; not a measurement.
{"formula": "Ca2Ga2Sn", "space_group": "Cmmm", "property": "optical response and colour of a metal", "method": {"name": "r²SCAN", "program": "dft", "known_error": "In our tests on 21 metals, its reflectance near 633 nm missed the measured one by 4 percentage points in the median, but by 19 to 28 in copper, TiN and AuAl₂, and in an earlier test by 38 in VN."}, "notes": ["The spectrum is that of independent particles, without local fields or spin–orbit coupling. The free electrons' damping isn't calculated, but taken as 0.1 eV. The transitions between bands are smeared by 0.1 eV, and their lifetimes, which would smooth peaks and dips, are left out.", "A reflectance is a flat surface's at normal incidence, and the colour is that of its mirror reflection in daylight. They and ε are means over polarisations. The film is free-standing and has that mean ε, and the sunlight is AM1.5G. The sphere is far smaller than the wavelength, and a value for a range is a mean over photon energy.", "The lowest plasmon is taken as the first energy at which ε₁ rises through zero with an ε₂ under 2, or under 5 if that zero is sharp. The strongest peak of energy loss can lie far higher. Over 8 eV ε₁ often grazes zero, so the plasmon can be many eV wide, and another zero could have counted. Its energy hasn't been tested against measurement."], "values": {"unscreened_plasma_energy_of_free_electrons_eV": 5.74, "least_unscreened_plasma_energy_over_polarisations_eV": 3.76, "polarisation_of_plasmon_and_onset": "along c", "lowest_plasmon_eV": 12.85, "interband_onset_eV": null, "reflectance_percent": {"450 nm": 57, "550 nm": 57, "633 nm": 60, "650 nm": 61}, "permittivity_at_633_nm": {"ε1": -3.1, "ε2": 14}, "interband_ε2": {"0.5 eV": 21, "0.75 eV": 21, "1 eV": 26, "1.25 eV": 22, "1.5 eV": 16, "2 eV": 13, "3 eV": 12, "5 eV": 5.5}, "plasmonic_quality_−ε1/ε2_at_633_nm": 0.23, "colour_CIELAB": {"L*": 80, "a*": 1, "b*": 1, "C*": 1}, "sunlight_absorbed_by_an_opaque_piece_percent": 36, "daylight_through_a_10_nm_film_percent": 29, "width_of_hyperbolic_range_eV": 0.0, "absorption_of_a_small_sphere_in_water_um2_per_um3": {"400 to 700 nm": 20, "700 to 1350 nm": 4.2}, "mean_interband_ε2_from_800_to_2500_nm": 22}, "structure": {"cell": {"a": 4.47, "b": 14.805, "c": 3.599}, "sites": [["Ca", "4i", 0, 0.1174, 0], ["Ga", "4j", 0, 0.2949, 0.5], ["Sn", "2c", 0.5, 0, 0.5]], "relaxed_in": "r²SCAN", "starting_structure": "a calculated one from the Alexandria database"}, "ground_state": {"method": "r²SCAN", "program": "dft", "energy_above_hull_meV_per_atom": 103, "magnetic_order": "none"}, "notes_on_the_results": {"notes": ["The free electrons' plasma energy is 5.74 eV (3.8 along a, 5.5 along b and 7.4 along c). The plasmon is given for light polarised along c, where the crystal conducts best. With the transitions between bands, the lowest plasmon lies at 12.85 eV, where that polarisation's ε₁ rises through zero and ε₂, with the free electrons' part, is 0.30.", "Up to 8 eV, the mean ε₂ of the transitions between bands has local peaks of 30 at 1.1 eV and 17 at 2.5 eV. For light polarised along c, the ε₂ of the transitions between bands is already over 1 at 0.3 eV, the lowest energy that is looked at, so no onset is given. A clear window, in which it stays under 1 just above the plasmon, is looked for only where the plasmon lies under 5 eV.", "At 633 nm, by axis, ε is 6.9 + 19i along a, −3.4 + 14i along b and −13 + 7.0i along c. Depending on the polarisation, it reflects 49% along a, 54% along b and 78% along c, a contrast of 29 points.", "The absorption of a small sphere of it in water has no strong, clear peak between 0.5 and 5 eV, but rises to 93 μm² per μm³ by 5 eV. The sphere's plasmon needs ε₁ near −3.5 and a small ε₂.", "From 0.78 eV to 2.82 eV, ε₁ is negative for one polarisation and positive for another. But to count as hyperbolic it has to be larger in size than ε₂ in both, and no such range is 0.05 eV wide. Within that stretch it comes nearest at 1.48 eV, where ε is 13 + 16i along a, −16 + 23i along b and −24 + 11i along c."]}, "run_times": {"this_property": ["r²SCAN single point with independent-particle optics (5 atoms, 480 k-points, 120-point k-mesh for the optics, 76 bands, k·p interpolation between the k-points): 49 s on 4 vCPUs (AMD EPYC)."]}}